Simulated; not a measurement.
{"formula": "ScWN3", "space_group": "R3c", "property": "electronic permittivity and Born charges", "method": {"name": "HSE06 perturbation theory, with the ions held, on the structure from r²SCAN", "program": "dft", "known_error": "In our tests of HSE06 on 19 crystals without moments, the electronic permittivity was typically 2% from the measured one, and at worst 35% too low."}, "notes": ["Those differ slightly, which adds to the error of any difference between the runs, and can by itself fail a check.", "The indices and the reflectance, at normal incidence, hold well below the gap and above the vibrations, and the polarisability is by Clausius and Mossotti's relation. A single permittivity is a mean over directions, and the single index and the reflectance follow from the mean electronic permittivity. The principal indices are listed lowest first, and the birefringence is their spread.", "Tensors have x along a and y in the plane of a and b, and a Born tensor is that of the atom at its site's listed position, with a row for each direction of the field.", "The structure's stability wasn't tested in HSE06.", "The values leave out spin–orbit coupling.", "The remaining notes are on the crystal's structure and ground state.", "The gap in r²SCAN is typically 20 to 30% too narrow, by our tests.", "With spin–orbit coupling a gap in r²SCAN is usually too narrow, so it needn't be nearer the real one than the gap without."], "caution": "Some of these results are doubtful; see the notes after them.", "structure": {"cell": {"a": 5.318, "c": 14.16}, "sites": [["Sc", "6a", 0, 0, 0], ["W", "6a", 0, 0, 0.2207], ["N", "18b", 0.0545, 0.3402, 0.2782]], "relaxed_in": "r²SCAN", "starting_structure": "a calculated one from the Alexandria database"}, "values": {"electronic_permittivity": 9.94, "refractive_index": 3.15, "principal_refractive_indices": [2.827, 3.303, 3.303], "birefringence": 0.475, "reflectance_below_the_gap": 0.269, "electronic_polarisability_Å3_per_formula_unit": 10.3, "electronic_permittivity_tensor": [[10.9, 0, 0], [0, 10.9, 0], [0, 0, 7.99]], "born_charges_e": [{"site": "Sc", "mean": 4.3, "tensor": [[4.68, 1.11, 0], [-1.11, 4.68, 0], [0, 0, 3.54]]}, {"site": "W", "mean": 8.08, "tensor": [[9.43, 1.72, 0], [-1.72, 9.43, 0], [0, 0, 5.4]]}, {"site": "N", "mean": -4.13, "tensor": [[-3.02, 0.58, 0.5], [0.96, -6.38, -1.65], [0.62, -1.4, -2.98]]}]}, "ground_state": {"method": "r²SCAN", "program": "dft", "energy_above_hull_meV_per_atom": 49, "magnetic_order": "none"}, "notes_on_the_results": {"notes": ["The field's k-mesh was a little too coarse. So HSE06's response is corrected by two thirds of the change that r²SCAN shows from that mesh to a converged one, since HSE06's electronic permittivity changed by about that share in our tests. Uncorrected, the mean electronic permittivity is 9.62.", "The remaining notes are on the crystal's structure and ground state.", "In a separate calculation of its elastic constants at 0 K, a strain lowered the structure's energy, so it came out mechanically unstable. These values are for it undistorted."]}, "run_times": {"this_property": ["HSE06 single point (10 atoms, 50 k-points): 12 s on 16 vCPUs (AMD EPYC).", "HSE06 DFPT permittivity and Born charges with their ground state (10 atoms, 50 k-points): 3.4 min on 16 vCPUs (AMD EPYC).", "r²SCAN DFPT permittivity and Born charges with their ground state (10 atoms, 50 k-points): 52 s on 4 vCPUs (AMD EPYC).", "r²SCAN DFPT permittivity and Born charges with their ground state (10 atoms, 5×5×5 k-mesh, further k-points of its own for the field's response): 36 s on 4 vCPUs (AMD EPYC 7R13).", "Together these used 63 vCPU-minutes."]}}